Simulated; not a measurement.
{"formula": "MnHfO3", "space_group": "R-3", "property": "surface energy and band edges", "of": {"face": "(1 0 -1 7)", "termination": "O, with Mn at 0.44 Å, O at 0.52 Å and HfO at 1.28 Å beneath it as cut"}, "method": {"name": "r²SCAN+U (U = 1.7 eV on Mn) on a slab, with HSE06 for the band edges that are marked so", "program": "dft", "known_error": "Magnets with a gap are untested, and on ten faces of other crystals ionisation energies were on average 0.8 eV too low in r²SCAN and 0.4 eV off in HSE06, and up to 1.7 and 1.1 too low. No slab in those tests had a U."}, "notes": ["The slab was started in the crystal's magnetic order, and no other was tried at the face.", "The band edges are the crystal's own, and leave out the face's states in the gap.", "The moments are sizes, for each element's outermost atoms, however deep those lie. Each is within a sphere whose radius is about 0.4 of its atom's shortest bond, so a change in that bond at the face changes the value by that alone.", "The cut isn't flat, but goes round some atoms.", "The cut breaks 18.6 Mn–O (2.15 to 2.32 Å) and 3.1 Hf–O (2.16 Å) bonds per nm², for the two new faces together.", "With a U, the d or f electrons at a face may have several states, and no other was sought.", "The slab is bare and stoichiometric. A learned potential (PET-OMat) chose its cut and starting positions, from which r²SCAN+U relaxed it, with its middle held. A reconstruction may have been missed.", "The values leave out spin–orbit coupling.", "The remaining notes are on the crystal's structure and ground state.", "In our tests on oxides of divalent Mn or Ni, the gap in r²SCAN with a U was mostly too narrow, by up to 1.8 eV.", "r²SCAN+U can choose the wrong magnetic order, or give one to a crystal that really has none."], "values": {"surface_energy_J_per_m2": 0.94, "ionisation_energy_eV": 5.86, "electron_affinity_eV": 1.97, "ionisation_energy_hse06_eV": 6.47, "electron_affinity_hse06_eV": 1.68, "gap_at_face_eV": 3.28, "filled_surface_states_above_valence_top_eV": 0.15, "empty_surface_states_below_conduction_bottom_eV": 0.46, "tensile_surface_stress_averaged_over_directions_N_per_m": 0.6, "outer_atoms_move_out_from_slab_middle_A": {"O": -0.13}, "moment_within_spheres_of_topmost_atoms_μB": {"Mn": 3.98}, "their_moment_within_spheres_in_the_crystal_μB": {"Mn": 4.23}}, "structure": {"cell": {"a": 5.407, "c": 14.462}, "sites": [["Mn", "6c", 0, 0, 0.1393], ["Hf", "6c", 0, 0, 0.3527], ["O", "18f", 0.0168, 0.308, 0.2539]], "relaxed_in": "r²SCAN+U (U = 1.7 eV on Mn)", "starting_structure": "a calculated one from the Open Quantum Materials Database", "slab": {"atoms": 90, "thickness_A": 17.0, "surface_cell": {"a": 5.41, "b": 12.24, "gamma": 102.8}}}, "ground_state": {"method": "r²SCAN+U", "program": "dft", "energy_above_hull_meV_per_atom": 31, "magnetic_order": "antiferromagnetic"}, "run_times": {"this_property": ["The learned potential PET-OMat, first guess at the structure, which DFT may not use (10 atoms): 8 s on 4 vCPUs (AMD EPYC).", "The learned potential PET-OMat, screening and relaxations of candidate slabs, 3 runs (at most 96 atoms): from 50 s (1 face) to 4.8 min (14 faces) on 16 vCPUs, summing to 7.4 min.", "r²SCAN+U relaxation in a fixed cell, 6 runs (spin-polarised, cell with vacuum): from 15 s (30 atoms, 9 k-points, 5 steps) to 2.0 min (90 atoms, 6 k-points, 6 steps) on 16 vCPUs, summing to 6.5 min.", "r²SCAN+U single point, 8 runs (spin-polarised, cell with vacuum): from 18 s (30 atoms, 16 k-points) to 2.5 min (90 atoms, 8 k-points) on 16 vCPUs, summing to 8.3 min.", "r²SCAN+U single point, 4 runs (spin-polarised): from 34 s (10 atoms, 80 k-points) to 46 s (30 atoms, 9 k-points, cell with vacuum) on 4 vCPUs (Intel Xeon), summing to 2.6 min.", "r²SCAN+U single point with band energies, 3 runs (spin-polarised, cell with vacuum): from 2.1 min (60 atoms, 12 k-points, bands at 29 k-points) to 5.0 min (90 atoms, 8 k-points, bands at 22 k-points) on 16 vCPUs, summing to 9.6 min.", "r²SCAN+U single point with band energies, 2 runs (10 atoms, bands at 1 k-point, spin-polarised): 14 s (50 k-points) and 16 s (4×4×4 k-mesh) on 4 vCPUs (Intel Xeon).", "HSE06 single point with band energies (10 atoms, 50 k-points, bands at 5 k-points, spin-polarised): 24 s on 16 vCPUs (AMD EPYC).", "HSE06 single point, 3 runs (spin-polarised, cell with vacuum): from 2.1 min (30 atoms, 9 k-points) to 4.8 min (40 atoms, 6 k-points) on 16 vCPUs (Intel Xeon), summing to 10 min.", "Together these used 12 vCPU-hours.", "These runs were for 3 cuts of its faces together."]}}